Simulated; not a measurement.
{"formula": "Zr2RhPt3Si4", "space_group": "P-4m2", "property": "Bader charges", "method": {"name": "r²SCAN, with Bader's analysis of the density", "program": "our DFT code", "known_error": "In our tests on over 100 crystals, our DFT code's and VASP's mean charges of an element differed by 0.01 e in the median, and by about 0.3 e at most, in perchlorates, where our DFT code's match a calculation with all the electrons."}, "notes": ["Sites are numbered by element in the order of the structure's list, and are given only where an element's atoms differ by 0.05 e or more.", "A Bader charge is not an oxidation state: in a salt it's usually smaller, and in an alloy it also counts how the atoms share the space.", "Our own script averages the atoms' charges, and gives any maximum of the density on a bond between two like atoms of a non-metal or metalloid to those atoms.", "Electrons between the atoms, as in an electride, count as an atom's unless the density has a maximum there.", "The values leave out spin–orbit coupling."], "values": {"mean_charges_e": {"Zr": 1.75, "Rh": -0.84, "Pt": -2.1, "Si": 0.91}, "charges_of_unlike_sites_e": {"Pt1": -1.52, "Pt2": -2.39, "Si1": 1.24, "Si2": 1.24, "Si3": 0.58}, "mean_basin_volumes_Å3": {"Zr": 14.1, "Rh": 16.5, "Pt": 23.4, "Si": 11.0}}, "structure": {"cell": {"a": 3.867, "c": 10.641}, "sites": [["Zr", "2g", 0, 0.5, 0.223], ["Rh", "1a", 0, 0, 0], ["Pt", "1b", 0.5, 0.5, 0], ["Pt", "2g", 0, 0.5, 0.6386], ["Si", "1c", 0.5, 0.5, 0.5], ["Si", "1d", 0, 0, 0.5], ["Si", "2g", 0, 0.5, 0.8601]], "relaxed_in": "r²SCAN", "starting_structure": "a calculated one from the Alexandria database"}, "ground_state": {"method": "r²SCAN", "program": "our DFT code", "energy_above_hull_meV_per_atom": 49, "magnetic_order": "none"}, "run_times": {"this_property": ["Our DFT code, r²SCAN single point with Bader charges (10 atoms, 588 k-points): 44 s on 4 vCPUs (AMD EPYC)."]}}